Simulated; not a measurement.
{"material": "amorphous Ge₂₉Sb₂₄Te₄₇", "family": "chalcogenide glasses", "design": {"Ge": 29, "As": 0, "Sb": 24, "Si": 0, "Ga": 0, "chalcogens": {"Te": 100}}, "nominal_atomic_percent": {"Ge": 29, "Sb": 24, "Te": 47.0}, "method": "A learned potential (a NEP fitted to r²SCAN-D3) cooled 16 melts of about 400 atoms from 1400 K at 0.5 K/ps in LAMMPS. The melts were cooled under 0.1 GPa, which was then released. The densities and neighbours are the potential's, at 300 K, over the 14 that stayed amorphous. The mean coordination counts an atom's neighbours, which lie within 1.18 times the sum of the covalent radii. The neighbours are counted in the same way. The rest are means over small cells, which the potential quenched faster. r²SCAN-D3 in the DFT code relaxed the atoms without spin, in a cell whose volume the potential had set, and HSE06 was run on the result. A gap lies between a cell's highest filled and lowest empty levels at Γ. The gap without tail states leaves about four orbitals per hundred atoms out of each band. The formation energy is from the elements' crystals, with no correction. The quench is many orders of magnitude faster than any real melt's, and the glass has no hydrogen or pores, so a deposited film may be denser or lighter. This composition may crystallise or unmix when it is really melted. In tests r²SCAN-D3 lowered the potential's resting cells by 20 to 75 meV/atom, so the potential's structures are approximate.", "check_against_measurements": {"summary": "This method's density was compared with 44 bulk chalcogenide glasses. It was 5% low on average and 12% low at worst, and a change between any two was off by 4.4% (root mean square). Between like glasses of one series it did no better than keeping the volume of an atom constant. The error follows the composition, for a reason that is unchecked. Ge–As–Se glasses with at most 25% Ge and at least 60% Se were 6 to 10% too light and GeS₂ 12%, while selenides with 33 to 40% Ge were within 2%, glasses with Ga within about 3%, and tellurides 0 to 5% too light. The number density is the same quantity over the known mean mass, so it has the same errors. No deposited film was compared, and nor was any gap, formation energy or coordination number.", "properties": {"density": {"bar": "met", "least_change_taken_as_resolved": "13%"}, "number density": {"bar": "met", "least_change_taken_as_resolved": "13%"}}}, "density_g_per_cm3": {"mean": 5.732, "standard_error": 0.01}, "atoms_per_nm3": {"mean": 31.31, "standard_error": 0.057}, "mean_coordination": {"mean": 3.177, "standard_error": 0.013}, "formation_energy_ev_per_atom": {"mean": 0.047, "standard_error": 0.005}, "r2scan_gap_ev": {"mean": 0.372, "standard_error": 0.055}, "r2scan_gap_without_tail_states_ev": {"mean": 0.937, "standard_error": 0.031}, "hse06_gap_ev": {"mean": 0.553, "standard_error": 0.067}, "hse06_gap_without_tail_states_ev": {"mean": 1.185, "standard_error": 0.038}, "each_glass_density_g_per_cm3": [5.748, 5.759, 5.76, 5.794, 5.754, 5.736, 5.635, 5.708, 5.746, 5.76, 5.699, 5.695, 5.746, 5.715], "neighbours": {"Ge": {"Ge": {"number": 0.727, "distance_angstrom": 2.541}, "Sb": {"number": 0.464, "distance_angstrom": 2.761}, "Te": {"number": 2.52, "distance_angstrom": 2.765}}, "Sb": {"Ge": {"number": 0.56, "distance_angstrom": 2.761}, "Sb": {"number": 0.96, "distance_angstrom": 2.98}, "Te": {"number": 2.076, "distance_angstrom": 2.985}}, "Te": {"Ge": {"number": 1.555, "distance_angstrom": 2.765}, "Sb": {"number": 1.06, "distance_angstrom": 2.985}, "Te": {"number": 0.021, "distance_angstrom": 3.075}}}, "small_cells": {"asked": 6, "relaxed": 6, "with_hse06": 6, "whose_relaxation_ended_early": 0, "with_crystalline_order": 0}, "run_times": ["a learned potential's quench at 0.5 K/ps in LAMMPS, 4 melts to a run, 4 runs (400 atoms): 8,919 to 9,056 s each on 4 vCPUs (AMD EPYC).", "a learned potential's quench of 6 small cells in LAMMPS (83 atoms): 230 s on 4 vCPUs (AMD EPYC).", "r²SCAN-D3 relaxation, 6 runs (83 atoms): 94 to 414 s each on 16 vCPUs (AMD EPYC).", "r²SCAN-D3 single point, 6 runs (83 atoms): 10 to 18 s each on 16 vCPUs (AMD EPYC, Intel Xeon).", "HSE06 single point, 6 runs (83 atoms): 29 to 110 s each on 16 vCPUs (AMD EPYC, Intel Xeon)."]}